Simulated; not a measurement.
{"formula": "CdBeSe2", "space_group": "I-42d", "property": "relaxed structure and formation energy", "method": {"name": "r²SCAN", "program": "dft", "known_error": "On compounds other than oxides and halides in our tests, it missed measured formation enthalpies by 0.06 eV per atom and volumes by 1.6% on average. Its competing phases and elements may have used any of our builds. Put on one zero, their energies agreed within 0.13 meV per atom in nine of ten, but about one magnetic run in fifty ended in another state."}, "notes": ["A learned potential took the relaxation's first steps, and DFT finished it. No distortion of lower symmetry was looked for, except any that an order of spins or orbitals brings, so the crystal may be unstable against one.", "The hull is built from a list of measured and predicted phases of these elements, in the same method. Most of those were relaxed by a learned potential and then loosely by DFT, which in a few left the potential's cell as it was.", "The formation energy is relative to hcp Cd, hcp Be and trigonal Se.", "The gap in r²SCAN is typically 20 to 30% too narrow, by our tests."], "structure": {"cell": {"a": 5.731, "c": 10.8}, "sites": [["Cd", "4a", 0, 0, 0], ["Be", "4b", 0, 0, 0.5], ["Se", "8d", 0.3088, 0.25, 0.125]], "relaxed_in": "r²SCAN", "before_relaxation": {"source": "a calculated one from the Alexandria database", "space_group": "I-42d", "cell": {"a": 5.768, "c": 10.87}, "sites": [["Cd", "4a", 0, 0, 0], ["Be", "4b", 0, 0, 0.5], ["Se", "8d", 0.311, 0.25, 0.125]]}}, "values": {"formation_energy_eV_per_atom": -0.823, "energy_above_hull_meV_per_atom": 29, "cohesive_energy_eV_per_atom": 3.3, "band_gap_eV": 2.33, "gap_is_direct": true, "least_direct_gap_eV": 2.33, "density_g_per_cm3": 5.23, "volume_Å3_per_atom": 22.17, "magnetic_order": "none", "dimensions_of_bonding": 3, "is_polar": false, "nearest_neighbours_Å": {"Be–Se": 2.25, "Cd–Se": 2.65}, "neighbours": {"Cd": "4 Se at 2.65 Å [CdSe₄ tetrahedron, angles 105 to 119°]", "Be": "4 Se at 2.25 Å [BeSe₄ tetrahedron]", "Se": "2 Be at 2.25 Å (122° apart) and 2 Cd at 2.65 Å"}, "shortest_distances_of_other_pairs_Å": {"Cd–Cd": 3.94, "Cd–Be": 3.94, "Be–Be": 3.94}, "lowest_mixture_of_other_formulas": [{"formula": "BeSe", "space_group": "F-43m", "share_of_atoms": 0.5, "formation_energy_eV_per_atom": -0.939, "structure_is_from": "the Materials Project"}, {"formula": "CdSe", "space_group": "P6_3mc", "share_of_atoms": 0.5, "formation_energy_eV_per_atom": -0.765, "structure_is_from": "the Materials Project"}], "energy_above_that_mixture_meV_per_atom": 29}, "notes_on_the_results": {"notes": ["Through its 4 Se, Cd shares corners with 4 Cd (Cd–Se–Cd 96°) and 8 Be. Through its 4 Se, Be shares corners with 8 Cd and 4 Be (Be–Se–Be 122°).", "Another structure of this formula, one built by analogy in space group P-4m2, lies 49 meV per atom above the crystal.", "No moments survive from a start with parallel spins.", "The band gap is direct, at Γ."]}, "run_times": {"relaxation_and_ground_state": ["The learned potential PET-MAD, first guess at the structure, which DFT may not use (8 atoms): 22 s on 4 vCPUs (AMD EPYC).", "r²SCAN single point, 2 runs (8 atoms): 11 s (75 k-points, spin-polarised) and 13 s (245 k-points) on 4 vCPUs (AMD EPYC).", "r²SCAN relaxation (8 atoms, 75 k-points, 4 steps): 10 s on 4 vCPUs (AMD EPYC).", "r²SCAN single point with band energies, 2 runs (8 atoms, 75 k-points): 8 s (bands at 3 k-points) and 12 s (bands at 38 k-points) on 4 vCPUs (AMD EPYC).", "Together these used 5.1 vCPU-minutes."]}}